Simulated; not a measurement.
{"formula": "RbNpSe2", "space_group": "R-3m", "property": "effective masses", "method": {"name": "r²SCAN+rVV10 without spin–orbit coupling or phonons, as the bare bands' conductivity masses, averaged over each edge's carriers at 300 K", "program": "The DFT code and BoltzTraP2 26.3.1", "known_error": "We have no test on magnets or on f bands, whose masses depend strongly on the functional."}, "notes": ["A carrier's mass is the harmonic mean over directions.", "The distance to the next band is the least at one k-point, among the states within 0.1 eV of the edge.", "The masses are averaged over magnetic domains.", "A density-of-states mass is that of one band with both spins which would hold as many carriers.", "The moments are held in their order, which a real crystal may have lost at 300 K. Another order, even of nearly the same energy, can halve or double a heavy mass.", "In reality an actinide's 5f bands are much changed by spin–orbit coupling and by correlation, which are left out, so the figures for any edge that is made of them are only a rough guide.", "Coordinates of k are in the reciprocal axes of the conventional cell.", "The remaining notes are on the crystal's structure and ground state.", "A partly filled 5f shell has several states in r²SCAN, and a calculation can end in one that is up to 0.1 eV per atom above the lowest, with another gap and another ranking of the magnetic orders.", "The ground state's moments on neptunium are the spins alone, without the orbital moments that spin–orbit coupling brings. The real moments on neptunium, and their order, may be quite different, or they may vanish.", "r²SCAN puts the filled 5f levels of neptunium too high and the empty ones too low, so the real gap may be much wider than r²SCAN's.", "The ground state's two gaps alone don't show whether spin–orbit coupling has inverted the bands.", "With spin–orbit coupling a gap in r²SCAN+rVV10 is usually too narrow, unless the bands are inverted, so it needn't be nearer the real one than the gap without.", "r²SCAN+rVV10 can choose the wrong magnetic order, or give one to a crystal that really has none."], "caution": "Some of these results are doubtful; see the notes after them.", "structure": {"cell": {"a": 4.328, "c": 23.714}, "sites": [["Rb", "3a", 0, 0, 0], ["Np", "3b", 0, 0, 0.5], ["Se", "6c", 0, 0, 0.234]], "relaxed_in": "r²SCAN+rVV10", "starting_structure": "a calculated one from the Alexandria database"}, "values": {"electron_mass_mₑ": 0.49, "electron_masses_by_direction_mₑ": {"in the ab plane": 0.42, "along c": 0.73}, "electron_density_of_states_mass_mₑ": 0.85, "effective_density_of_conduction_states_at_300_K_per_cm3": 2e+19, "conduction_bottom_at": "zone-boundary point k = (0, 0.5, 1)", "distance_to_the_next_conduction_band_of_its_spin_eV": 0.5, "distance_to_the_conduction_bottom_of_the_other_spin_eV": 0.48, "hole_mass_mₑ": 1.1, "hole_masses_by_direction_mₑ": {"in the ab plane": 0.86, "along c": 2.7}, "hole_density_of_states_mass_mₑ": 0.7, "effective_density_of_valence_states_at_300_K_per_cm3": 1.5e+19, "valence_top_at": "Γ", "distance_to_the_next_valence_band_of_its_spin_eV": 0.24, "distance_to_the_valence_top_of_the_other_spin_eV": 1.83}, "ground_state": {"method": "r²SCAN+rVV10", "program": "dft", "energy_above_hull_meV_per_atom": 0, "magnetic_order": "ferromagnetic", "kind_of_order_is_decided_in_this_method": false}, "notes_on_the_results": {"notes": ["Spin–orbit coupling, which is left out, takes much of r²SCAN+rVV10's gap, so the real masses may be far from these, and even several times lighter.", "The gap of these bands, 0.66 eV, is well under HSE06's, 1.38, so their edges may be other states than the real ones, or have other shapes.", "The remaining notes are on the crystal's structure and ground state.", "The magnetic order is undecided, since the lowest states are too close to rank with confidence.", "A distortion to a lower symmetry strains the crystal by up to 0.2%, which is averaged out in the structure that is given."]}, "run_times": {"this_property": ["r²SCAN+rVV10 single point with band energies, 5 runs (4 atoms, 300 k-points, spin-polarised): from 27 s (bands at 141 k-points) to 66 s (bands at 267 k-points) on 16 vCPUs, summing to 3.6 min.", "BoltzTraP2, band interpolation and Boltzmann transport (4 atoms, 4 bands, 670 irreducible k-points): 11 s on 4 vCPUs (AMD EPYC).", "Together these used 58 vCPU-minutes."]}}